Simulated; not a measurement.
{"formula": "LaPd3", "space_group": "Pm-3m", "property": "Bader charges", "method": {"name": "r²SCAN, with Bader's analysis of the density", "program": "our DFT code", "known_error": "In our tests on over 100 crystals, our DFT code's and VASP's mean charges of an element differed by 0.01 e in the median, and by about 0.3 e at most, in perchlorates, where our DFT code's match a calculation with all the electrons."}, "notes": ["A Bader charge is not an oxidation state: in a salt it's usually smaller, and in an alloy it also counts how the atoms share the space.", "Our own script averages the atoms' charges, and gives any maximum of the density on a bond between two like atoms of a non-metal or metalloid to those atoms.", "Electrons between the atoms, as in an electride, count as an atom's unless the density has a maximum there."], "caution": "The crystal's structure or ground state is in some doubt; see the notes after the results.", "values": {"mean_charges_e": {"La": 1.47, "Pd": -0.49}, "mean_basin_volumes_Å3": {"La": 18.1, "Pd": 18.7}}, "structure": {"cell": {"a": 4.201}, "sites": [["La", "1a", 0, 0, 0], ["Pd", "3c", 0, 0.5, 0.5]], "relaxed_in": "r²SCAN", "starting_structure": "a measured one from the Crystallography Open Database"}, "ground_state": {"method": "r²SCAN", "program": "our DFT code", "energy_above_hull_meV_per_atom": 0, "magnetic_order": "none"}, "notes_on_the_results": {"notes": ["The remaining notes are on the crystal's structure and ground state.", "Learned potentials relaxed some other structures of this formula and put them higher, and DFT didn't calculate them, so one may still be lower."]}, "run_times": {"this_property": ["Our DFT code, r²SCAN single point with Bader charges (4 atoms, 2,916 k-points): 7 s on 4 vCPUs (AMD EPYC)."]}}